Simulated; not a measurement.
{"step": "Al(CH3)* → Al* + CH3*", "covered_by": "Al*, 21 in the cell, or 15.3 a nm²", "face": "γ-TiAl(110)", "about": "Part of a network of reactions for the thermal atomic layer deposition of TiAl on itself. The slab was cut from the crystal at rev-vdW-DF2's lattice (a = 2.808, c = 4.064 Å), and is 8.4 Å thick, with its lowest 57% of atoms held and Al outermost. Its indices are those of the usual four-atom cell, whose a is √2 times that one. In rev-vdW-DF2 it had the lowest surface energy, by only 1 to 3%, of 8 endings of 5 low-index faces that aren't polar, each in its smallest cell, at chemical potentials midway between those of the film's equilibria with its two neighbouring solids. In rev-vdW-DF2's tests of this slab with Cl, CO and an adatom, a finer k-mesh than the energies' moved an energy of adsorption by up to 0.02 eV (1.3%), a wider cell (where the site was the same) by 0.02 eV (1.4%), and more held layers by 0.09 eV (6.0%), where the percentages are of those energies' mean size. The film is taken to be this form of the crystal, though it may grow in another, or be amorphous. The clean slab has no moment in rev-vdW-DF2, but r²SCAN+rVV10 has a magnetic state that is 5 meV an atom lower, which isn't used.", "method": "Plane-wave PAW DFT in our DFT code. rev-vdW-DF2 made the structures and vibrations, from starts that learned potentials proposed, and r²SCAN+rVV10, optB88-vdW and RPBE are single points on those structures. optB88-vdW is close kin to rev-vdW-DF2, so their agreement shows little. RPBE has no dispersion, so it binds large fragments too weakly, to the slab and to each other. A star marks what is adsorbed. Energies are electronic, with no zero-point energy unless they say so. PET-MAD ran with D3 dispersion. The slab is Al48Ti36, with its lowest 48 atoms held, in a cell of 1.37 nm² by 27.5 Å, with a dipole correction. Its k-mesh is 2×2 shifted for structures and 3×3 for energies, which are extrapolated from a Gaussian smearing of 0.2 eV. Each energy had a search for lower electronic states. rev-vdW-DF2's also tested for a magnet, and the other methods have spin only where it found one. In a bond or a structure the slab's atoms are marked (s) and the layer's (l), and z is from the slab's highest atom under the layer alone. Atoms count as bonded within 1.22 times the sum of their covalent radii plus 0.1 Å, and hollows of different stacking aren't told apart. Wavenumbers are with the slab held still, so by the reduced mass the stretch of a bond to one of its atoms is too low, by up to about half where that atom is much the lighter. The layer is held still too, so the stretch of a heavy atom's bond to one of its light atoms can be several times too low. The layer serves as the surface. Its atoms stay near their places in the lowest arrangement found in which all touch the slab, and none of the slab's moves by over about 1.8 Å. Each energy is taken against that layer alone. Whatever the equation names is added to the whole layer. Whether such a layer would form, or last at a process's temperature, isn't tested here. Each reactant and product is at its lowest found, in a cell of its own with the whole layer.", "the_layer_alone_in_rev-vdW-DF2": {"copies_by_their_bonds": {"Al to 4 Al and 1 Ti": 12, "Al to 1 Al": 9}, "contacts_of_bonding_length_between_copies": {"Al–Al": 56}}, "search": "The learned potential PET-MAD began 18 scans and 40 guesses with the bonds half made, and refined the lowest. DFT tried 2 of its lowest paths, and a lower one may exist. Moves between sites are taken to be faster than the step.", "known_errors": ["Against 15 barriers of small molecules on Ru, Rh, Ir and NiAl, derived from measurements (three are those of functionals that match molecular beams, one of them RPBE), the mean absolute error was 0.41 eV (46% of the mean size) in rev-vdW-DF2, 0.50 (55%) in r²SCAN+rVV10, 0.35 (39%) in optB88-vdW and 0.16 (18%) in RPBE. On average rev-vdW-DF2 put the 7 from the gas 0.56 eV (77%) too low, the 5 splittings on the surface 0.29 eV (31%) too low and the 3 recombinations 0.28 eV (22%) too high. In rev-vdW-DF2, 29 differences between them of over 0.2 eV (0.87 on average) were 58% off, and 86% had the right sign. So rev-vdW-DF2 missed our pass mark (0.2 eV and 25%, with differences under 50% off and 85% right in sign). RPBE met it. Trends between faces are barely tested. No measured case had a halogen, a precursor or a large ligand, or was on Mo or a silicide.", "In all 26 whole reactions that were checked against tabulated enthalpies (of metal halides, carbonyls and RuO₄), all four methods put the way from the gaseous precursor to the film too far uphill, by a mean 1.6 to 1.9 eV a molecule (47% to 57% of the mean size). Their spread doesn't show this error, and how it's shared among the steps is unknown.", "That check is of clean faces. Among spectators only two values were checked, water's binding among O on Ru and CO's barrier to burning among O on Rh (with 0.44 of a layer, against the measured 0.5), and the mean absolute error was 0.18 eV (20% of the mean size) in rev-vdW-DF2, 0.33 (37%) in r²SCAN+rVV10, 0.18 (21%) in optB88-vdW and 0.27 (30%) in RPBE. These are too few for a pass.", "A lower arrangement may exist. A fragment that is no step's reactant has seldom had such a start.", "Of 161 random states and tops on covered faces, a search twice as long from another seed found one lower by over 0.1 eV for 29 (18%), by 1.12 eV at most, and only a higher one for 25. It found one for 1 of the 2 that had none.", "In 14 random cases with no spin in the narrower cells, VASP's r²SCAN+rVV10 gave the saddles' heights over their two ends within 0.008 eV of this program's on average (1.0% of their mean size), and 0.04 eV at worst."], "outcome": "The top is a saddle that was converged on DFT's forces, with a negative curvature along its mode. DFT relaxations from its two sides gave the structures before and after it. Those could stop at 0.05 eV/Å, so either may be a shelf and no true minimum.", "top_above_the_reactants_eV": {"covered": {"rev-vdW-DF2": 0.69, "r²SCAN+rVV10": 0.68, "optB88-vdW": 0.74, "RPBE": 0.75, "range": "0.07 eV, 10% of their mean size (0.06 eV without RPBE)"}, "clean": {"rev-vdW-DF2": 1.23, "r²SCAN+rVV10": 1.4, "optB88-vdW": 1.22, "RPBE": 1.28}}, "top_above_the_products_eV": {"covered": {"rev-vdW-DF2": 0.73, "r²SCAN+rVV10": 0.73, "optB88-vdW": 0.78, "RPBE": 0.8, "range": "0.07 eV, 9% of their mean size (0.05 eV without RPBE)"}, "clean": {"rev-vdW-DF2": 0.12, "r²SCAN+rVV10": 0.11, "optB88-vdW": 0.15, "RPBE": 0.14}}, "reaction_energy_eV": {"covered": {"rev-vdW-DF2": -0.04, "r²SCAN+rVV10": -0.05, "optB88-vdW": -0.04, "RPBE": -0.05, "range": "0.01 eV, of values near zero (0.01 eV without RPBE)", "signs": "agree"}, "clean": {"rev-vdW-DF2": 1.11, "r²SCAN+rVV10": 1.29, "optB88-vdW": 1.08, "RPBE": 1.13}}, "rise_of_the_top_from_the_clean_face_eV": {"rev-vdW-DF2": -0.48, "r²SCAN+rVV10": -0.67, "optB88-vdW": -0.4, "RPBE": -0.43, "range": "0.27 eV, 55% of their mean size (0.27 eV without RPBE)", "signs": "agree"}, "rates": {"about": "By transition-state theory, at kT/h over the highest in free energy of the top and the two sides, with no tunnelling, diffusion or count of equivalent paths. Where two fragments meet, a constant is per site, and is to be multiplied by both coverages. The adsorbate's atoms vibrate harmonically on a rigid slab, with imaginary modes and those under 50 cm⁻¹ raised to that, which understates the entropy of what is loosely bound. They leave out the layer's own vibrations and the entropy of its arrangements.", "°C": [200, 300, 400], "forward": {"rev-vdW-DF2_zero_point_change_to_the_top_eV": -0.04, "rev-vdW-DF2_prefactor_over_the_top_at_300_°C_per_s": "2.0e+12", "log10_rate_constant_per_s": {"rev-vdW-DF2": [5.3, 6.6, 7.5], "r²SCAN+rVV10": [5.4, 6.6, 7.5], "optB88-vdW": [4.8, 6.1, 7.1], "RPBE": [4.7, 6.0, 7.0], "range": [0.7, 0.6, 0.5], "range_without_RPBE": [0.6, 0.5, 0.4]}}, "backward": {"rev-vdW-DF2_zero_point_change_to_the_top_eV": -0.04, "rev-vdW-DF2_prefactor_over_the_top_at_300_°C_per_s": "2.5e+12", "log10_rate_constant_per_s": {"rev-vdW-DF2": [5.0, 6.3, 7.2], "r²SCAN+rVV10": [4.9, 6.3, 7.2], "optB88-vdW": [4.5, 5.9, 6.9], "RPBE": [4.2, 5.7, 6.7], "range": [0.8, 0.6, 0.5], "range_without_RPBE": [0.5, 0.4, 0.3]}}}, "in_rev-vdW-DF2": {"apart": {"Al(CH3)*": "Al to 6 Al", "Al*": "Al to 6 Al", "CH3*": "C to 1 Al"}, "along_the_path": {"before": {"eV_against_the_top_on_the_structures_mesh": -0.71, "parting_Al1–C2_Å": 1.98, "bonded": "Al to 6 Al"}, "top": {"eV_against_the_top_on_the_structures_mesh": 0.0, "parting_Al1–C2_Å": 2.22, "bonded": "Al to 6 Al; C to 1 Al"}, "after": {"eV_against_the_top_on_the_structures_mesh": -0.24, "parting_Al1–C2_Å": 3.65, "bonded": "Al to 5 Al; C to 1 Al"}}, "at_the_top": {"bonds_to_the_slab_Å": {"Al1–Al(l)": [2.72, 2.74, 2.78, 2.83, 2.84], "Al1–Al(s)": [2.79], "C2–Al(l)": [2.2]}, "own_bonds_Å": {"Al1–C2": 2.22, "C2–H3": 1.11, "C2–H4": 1.1, "C2–H5": 1.11}, "bader_charge_e": -0.55, "bader_charges_e": {"Al1": 0.28, "C2": -0.92, "H3": 0.03, "H4": 0.04, "H5": 0.04}, "work_function_eV": {"the_layer_alone": 4.4, "with_it": 4.11}, "wavenumbers_cm-1": "116i 104 120 169 181 185 369 428 611 1182 1357 1370 2859 2894 3008", "structure_Å": "Al1 0.00 0.00 2.61; C2 0.03 -1.30 4.40; H3 0.54 -0.38 4.77; H4 -0.95 -1.35 4.90; H5 0.69 -2.08 4.85; Al(s) -0.03 0.17 -0.18; Al(l) 1.99 1.68 1.47; Al(l) -2.02 1.63 1.47; Al(l) 2.03 -1.22 1.23; Al(l) -2.08 -1.29 1.28; Al(l) 0.00 -2.72 2.73"}}, "notes": ["The equation's Al* is a further atom on the whole layer, which is often bound more weakly than the layer's own, and its coverage isn't the layer's."], "doubts": ["Some of these results are doubtful; see the notes after them."], "notes_on_the_results": {"doubts": ["The clean face's top has a moment, but r²SCAN+rVV10 would make the whole slab a magnet. So that method ran without spin, and its energy includes rev-vdW-DF2's change with spin, of -0.00 eV.", "The clean face's top has a moment in RPBE that differs from rev-vdW-DF2's by over 2 μB, so that energy may include the slab's own magnetism."]}, "run_times": ["a search for a fragment's layers with the learned potential PET-MAD (114 atoms): 3,559 s on 16 vCPUs (AMD EPYC).", "anneals by molecular dynamics, and relaxations with a learned potential, and not DFT (105 atoms): 98 s on one shared H100.", "relaxations with a learned potential, and not DFT (105 atoms): 1 s on one shared H100.", "rev-vdW-DF2 relaxation of a slab in our DFT code, 5 runs (105 atoms): 56 to 222 s each on 16 vCPUs (AMD EPYC).", "rev-vdW-DF2 single point on a slab in our DFT code, with a search for lower electronic states, 4 runs (105 to 110 atoms): 67 to 637 s each on 16 vCPUs (AMD EPYC, Intel Xeon).", "a search for a fragment's poses with the learned potential PET-MAD (110 atoms): 792 s on 16 vCPUs (Intel Xeon).", "a search for a step's saddles with the learned potential PET-MAD (110 atoms): 2,084 s on 16 vCPUs (Intel Xeon).", "rev-vdW-DF2 search for a saddle and its ends in our DFT code, with the learned potential PET-MAD choosing the steps (110 atoms): 938 s on 16 vCPUs (AMD EPYC).", "r²SCAN+rVV10 single point on a slab in our DFT code, with a search for lower electronic states, 2 runs (105 to 110 atoms): 162 to 207 s each on 16 vCPUs (AMD EPYC).", "optB88-vdW single point on a slab in our DFT code, with a search for lower electronic states, 2 runs (105 to 110 atoms): 51 to 127 s each on 16 vCPUs (AMD EPYC, Intel Xeon).", "RPBE single point on a slab in our DFT code, with a search for lower electronic states, 2 runs (105 to 110 atoms): 33 to 75 s each on 16 vCPUs (AMD EPYC, Intel Xeon).", "rev-vdW-DF2 force constants of an adsorbate by finite differences in our DFT code (110 atoms): 639 s on 16 vCPUs (Intel Xeon)."]}